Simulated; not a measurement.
{"subject": "Diffusion of one Co adatom on Ru(0001) with a quarter monolayer of S", "series": ["Adatoms on Ru(0001) with a quarter monolayer of S, in which the adatom changes", "Co adatoms on Ru(0001), with a quarter monolayer of an adsorbate, in which the adsorbate changes"], "substrate": "The cell has Ru₆₄S₄ and one adatom, in 10.79 × 10.79 Å at 60°, and is 23.5 Å high. It was cut from the hcp crystal (a = 2.697 Å in r²SCAN+rVV10, and r²SCAN+rVV10's c/a of 1.577), with close-packed rows along x, and its lowest 32 atoms are held. The added element's arrangement is a chosen model, p(2×2) and begun in the hcp hollows, and wasn't compared with others, such as mixed, clustered or misfitted ones. The clean slab was relaxed in each semilocal method, also from one random shake, which found nothing lower by over 0.02 eV. No other reconstruction was tried, whatever the real face does.", "method": {"r²SCAN+rVV10": "Plane-wave PAW in the DFT code, with a cutoff of 510 eV (the middle of a smooth one), 3 × 3 k-points centred on Γ, Gaussian smearing of 0.15 eV extrapolated to zero, and a dipole correction. Spin is collinear, with a free moment. Each site and saddle is converged to 0.03 eV/Å on DFT's own forces, and each saddle's DFT curvature along its path is negative or nearly zero, unless a doubt says otherwise. Forces had an SCF tolerance of 1e-6 eV an atom, which is looser than the default. Each energy had the default, and the program's search for lower electronic states.", "PBEsol": "Converged in the same way at its own lattice constant (-0.2%), with a cutoff of 420 eV. r²SCAN+rVV10's points didn't give its barriers, so it had a search of its own, from those paths.", "RPBE": "Converged in the same way at its own lattice constant (+1.4%), with a cutoff of 420 eV. Its points began at r²SCAN+rVV10's, and it had no search of its own for other sites or paths.", "search": "The learned potential PET-OMat-S v1.0.0, corrected to this case's 31 r²SCAN+rVV10 points, proposed the structures. From 10 unlike places it found 4 sites and traced 9 paths between sites. Exchange with the surface's atoms isn't covered. Every energy here is DFT's, but which sites a saddle joins, and the stability of each point in other directions, rest on that corrected potential.", "left_out": "The energies have no zero-point or thermal part, and no spin–orbit coupling. The cell is neutral, and the surface has no defects but those named."}, "known_errors": ["No measurement on a strained, capped, alloyed or partly covered metal was compared. Against 87 measured barriers on flat faces, mostly of metals, r²SCAN+rVV10's median error is 26% (0.08 eV), more often too high than too low, which misses our mark of 20%. Between cases that share an adatom or a substrate and differ by over 0.1 eV, it has the right order in 169 of 186 pairs, with a mean error of 47% of the mean difference. The measurements have errors too, and those of different laboratories sometimes differ severalfold. On the 67 that all three have, the median errors are 25% in r²SCAN+rVV10, 26% in PBEsol and 19% in RPBE.", "Against 26 measured adsorption energies of metal atoms, nearly all on metals, r²SCAN+rVV10's median error is 26% (0.53 eV; always guessing the measured median gives 15%), and it binds too strongly in 21. That misses our mark of 10%.", "A harder search from other starts, begun on another potential, was made for 24 random cases of this sort. It changed none of 31 barriers by over 0.03 eV, and 2 more had a value in only one of the searches. Rearranged structures are only met by chance, and it met one over 0.1 eV below the usual search's lowest in 1 of those cases. In one its lowest site was 1.6 eV (20%) higher.", "In 15 random cases on flat metals, two more layers with a finer k-mesh and more vacuum changed barriers by a mean of 0.01 eV (2% of their mean size) and at most 0.03 eV, and adsorption energies by a mean of 0.04 eV (1% or less of their mean size) and at most 0.14 eV. In 1 case the larger cell gave no barrier. In one more the two cells' lowest sites were unlike structures, 2.8 eV apart.", "In 11 random cases on flat metals, a wider cell changed barriers by a mean of 0.01 eV (3% of their mean size) and at most 0.07 eV, and adsorption energies by a mean of 0.04 eV (1% of their mean size) and at most 0.11 eV. In one more the two cells' lowest sites were unlike structures, 1.1 eV apart."], "meanings": "An adsorption energy is from the clean slab and the free atom, and is negative where the atom binds. A barrier for hopping is the highest saddle on the lowest route that was found from the adatom's lowest site to a copy of it, less that site's energy. A structure counts as rearranged, and not as a site, if an atom of the slab has left its place, or if the adatom lies over 2 Å below where it would touch the slab from above (by covalent radii). The capping S isn't counted in that height, so a site may lie between the caps or under them. At a site the S may have moved to the next hollow, but not off the slab.", "energies_eV": {"barrier for hopping, in the easiest direction": {"r²SCAN+rVV10": 0.368, "PBEsol": 0.407, "RPBE": 0.313}, "adsorption energy": {"r²SCAN+rVV10": -3.901, "PBEsol": -4.616, "RPBE": -3.241}}, "agreement_between_methods": ["The barrier for hopping spans 0.094 eV among these 3 methods, or 26% of their mean size.", "The adsorption energy spans 1.375 eV among these 3 methods, or 35% of their mean size.", "They agree on the sign of each energy that more than one of them gives."], "rates_per_second": {"about": "At 25, 100, 250 and 400 °C, for crossing one copy of that saddle from the site that its barrier counts from, by transition-state theory with no tunnelling or recrossing. Every method takes r²SCAN+rVV10's prefactors, which treat the adatom alone, on a held slab, as a quantum harmonic oscillator. The prefactors haven't been checked against measurements, and an error of 0.1 eV in a barrier changes a rate 49-fold at 25 °C and 5.6-fold at 400 °C.", "hopping, in the easiest direction": {"prefactor": "3.5e12, 3.4e12, 3.4e12, 3.4e12 (from vibrations of 2.6, 5.6 and 7.2 THz at the site, and 5.5 and 5.7 THz across the saddle)", "r²SCAN+rVV10": "2.1e6, 3.7e7, 9.6e8, 5.9e9", "PBEsol": "4.6e5, 1.1e7, 4.1e8, 3.0e9", "RPBE": "1.8e7, 2.0e8, 3.3e9, 1.5e10", "fastest_over_slowest": "39, 19, 8, 5.1"}}, "routes_in_r²SCAN+rVV10": {"barrier for hopping, in the easiest direction": "Routes of this height span the whole plane. On the corrected potential one of them has 6 moves, of 0.8, 0.9, 1.4, 0.9, 0.8 and 2.7 Å, and advances by (-2.7, 4.7) Å."}, "sites_and_saddles_in_r²SCAN+rVV10": {"lowest site": {"nearest_neighbours_A": "1 S at 2.20, 1 S at 2.23, 2 Ru at 2.45", "height_over_the_clean_slab's_outermost_atom_A": 0.3, "most_displaced_atom_of_the_slab": "S, by 1.40 Å, with its neighbours 1 Co at 2.20, 1 Ru at 2.35, 1 Ru at 2.38, 1 Ru at 2.57 Å", "adatom's_Bader_charge_e": 0.6, "adatom's_Hirshfeld_moment_muB": 1.97, "cell's_moment_muB": 3.23, "change_in_the_work_function_eV": -0.33, "atoms_around_the_adatom_A": "Co 0.00 0.00 0.00; S -2.17 0.35 -0.10; S 2.19 -0.38 -0.15; Ru -0.69 1.19 -2.03; Ru 0.75 -1.23 -1.99; Ru -1.98 -1.16 -1.93; Ru 2.05 1.20 -1.91; Ru -0.64 -3.45 -1.96; Ru -3.33 1.19 -1.97; Ru 0.77 3.48 -1.93; Ru -0.64 -0.41 -4.06; Ru 3.44 -1.19 -1.96"}, "saddle of the hop": {"energy_over_the_lowest_site_eV": 0.368, "place": "0.4 Å from an fcc hollow (above no atom of the second layer)", "nearest_neighbours_A": "1 S at 2.21, 1 Ru at 2.35, 2 Ru at 2.65", "height_over_the_clean_slab's_outermost_atom_A": 0.29, "most_displaced_atom_of_the_slab": "S, by 0.23 Å", "adatom's_Bader_charge_e": 0.48, "adatom's_Hirshfeld_moment_muB": 2.08, "cell's_moment_muB": 2.75, "change_in_the_work_function_eV": -0.43, "adatom's_rough_share_of_the_motion_along_the_path": 0.93, "atoms_around_the_adatom_A": "Co 0.00 0.00 0.00; S 1.91 -1.10 -0.16; Ru -0.99 0.58 -2.05; Ru 0.37 -1.82 -1.89; Ru 1.76 0.59 -1.89; Ru -2.23 -1.81 -1.89; Ru 0.45 2.84 -1.89; S -3.69 -1.00 -0.28; S -0.98 3.70 -0.28; Ru 3.15 -1.82 -1.95; Ru -3.65 0.63 -1.92; Ru -2.37 2.85 -1.92"}, "other site 1": {"energy_over_the_lowest_site_eV": 0.092, "place": "an hcp hollow (above an atom of the second layer)", "nearest_neighbours_A": "1 Ru at 2.44, 1 Ru at 2.46, 1 S at 2.58, 1 Ru at 2.62", "height_over_the_clean_slab's_outermost_atom_A": 0.25, "most_displaced_atom_of_the_slab": "S, by 0.14 Å", "adatom's_Bader_charge_e": 0.52, "adatom's_Hirshfeld_moment_muB": 2.08, "cell's_moment_muB": 3.58, "change_in_the_work_function_eV": -0.49, "atoms_around_the_adatom_A": "Co 0.00 0.00 0.00; Ru 0.06 1.48 -1.94; Ru -1.29 -0.84 -1.92; S 1.43 2.15 -0.16; Ru 1.46 -0.88 -1.99; S -1.19 -2.39 -0.17; Ru -2.55 1.43 -1.90; Ru 2.83 1.43 -1.89; Ru 0.15 -3.23 -1.89; Ru 0.08 -0.09 -4.02"}}, "in_the_other_searches": {"PBEsol": {"lowest site": {"nearest_neighbours_A": "1 S at 2.13, 1 S at 2.27, 1 Ru at 2.36, 1 Ru at 2.40, 1 Ru at 2.68", "size_of_the_adatom's_moment_muB": 1.39}, "saddle of the easiest hop": {"nearest_neighbours_A": "1 S at 2.20, 1 Ru at 2.28, 1 Ru at 2.45, 1 Ru at 2.54", "size_of_the_adatom's_moment_muB": 1.53}}}, "clean_surface": {"work_function_eV": {"r²SCAN+rVV10": 5.25, "PBEsol": 5.17, "RPBE": 5.04}, "top_layer's_d_band_centre_from_the_Fermi_level_eV": {"r²SCAN+rVV10": {"Ru": -1.73}}}, "free_atom": {"moment_muB": {"r²SCAN+rVV10": 3.0, "PBEsol": 3.0, "RPBE": 3.0}}, "run_times": ["r²SCAN+rVV10 relaxation of a bulk metal in the DFT code (2 atoms): 12 s on 8 vCPUs (AMD EPYC).", "r²SCAN+rVV10 relaxation of a clean slab (68 atoms): 575 s on 16 vCPUs (AMD EPYC).", "search for sites and paths on the learned potential PET-OMat-S v1.0.0 (69 atoms): 132 s on 8 vCPUs (AMD EPYC).", "r²SCAN+rVV10 single points that steer the search in the DFT code, 7 runs (69 atoms): 220 to 852 s each on 16 vCPUs (AMD EPYC, AMD EPYC 9755, Intel Xeon, Intel Xeon 6975P-C).", "search for sites and paths on the learned potential PET-OMat-S v1.0.0, corrected to the DFT points so far, 7 runs (69 atoms): 217 to 594 s each on 8 vCPUs (AMD EPYC, Intel Xeon).", "r²SCAN+rVV10 points that settle a minimum, and its search for lower states, in the DFT code, 2 runs (69 atoms): 948 to 1,461 s each on 16 vCPUs (AMD EPYC, Intel Xeon).", "r²SCAN+rVV10 points that settle a saddle, and its search for lower states, in the DFT code, 2 runs (69 atoms): 2,853 to 6,156 s each on 16 vCPUs (AMD EPYC, Intel Xeon).", "r²SCAN+rVV10 single point of a clean slab, with the search for lower states, in the DFT code (68 atoms): 758 s on 16 vCPUs (AMD EPYC).", "r²SCAN+rVV10 states of a free atom in the DFT code (1 atoms): 152 s on 8 vCPUs (AMD EPYC).", "r²SCAN+rVV10 single points for the adatom's vibrations in the DFT code, 2 runs (69 atoms): 1,375 to 2,554 s each on 16 vCPUs (AMD EPYC 9755, Intel Xeon).", "PBEsol relaxation of a bulk metal in the DFT code (2 atoms): 8 s on 8 vCPUs (AMD EPYC).", "PBEsol relaxation of a clean slab, 2 runs (68 atoms): 22 to 243 s each on 16 vCPUs (AMD EPYC).", "PBEsol single point of a clean slab, with the search for lower states, in the DFT code (68 atoms): 288 s on 16 vCPUs (AMD EPYC).", "PBEsol states of a free atom in the DFT code (1 atoms): 26 s on 8 vCPUs (AMD EPYC).", "PBEsol points that settle a minimum, and its search for lower states, in the DFT code, 4 runs (69 atoms): 487 to 832 s each on 16 vCPUs (AMD EPYC, AMD EPYC 9755, Intel Xeon).", "PBEsol points that settle a saddle, and its search for lower states, in the DFT code, 4 runs (69 atoms): 436 to 1,560 s each on 16 vCPUs (AMD EPYC 9755, Intel Xeon).", "PBEsol single points that steer the search in the DFT code, 2 runs (69 atoms): 78 to 223 s each on 16 vCPUs (AMD EPYC 9755).", "RPBE relaxation of a bulk metal in the DFT code (2 atoms): 8 s on 8 vCPUs (AMD EPYC).", "RPBE relaxation of a clean slab, 2 runs (68 atoms): 22 to 321 s each on 16 vCPUs (AMD EPYC).", "RPBE single point of a clean slab, with the search for lower states, in the DFT code (68 atoms): 283 s on 16 vCPUs (AMD EPYC).", "RPBE states of a free atom in the DFT code (1 atoms): 30 s on 8 vCPUs (AMD EPYC).", "RPBE points that settle a minimum, and its search for lower states, in the DFT code, 2 runs (69 atoms): 374 to 540 s each on 16 vCPUs (AMD EPYC).", "RPBE points that settle a saddle, and its search for lower states, in the DFT code, 2 runs (69 atoms): 341 to 646 s each on 16 vCPUs (AMD EPYC)."]}